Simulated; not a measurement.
{"formula": "La6InSb2Te3", "space_group": "C2/m", "property": "Bader charges", "method": {"name": "r²SCAN+rVV10, with Bader's analysis of the density", "program": "our DFT code", "known_error": "In our tests on over 100 crystals, our DFT code's and VASP's mean charges of an element differed by 0.01 e in the median, and by about 0.3 e at most, in perchlorates, where our DFT code's match a calculation with all the electrons."}, "notes": ["Sites are numbered by element in the order of the structure's list, and are given only where an element's atoms differ by 0.05 e or more.", "A Bader charge is not an oxidation state: in a salt it's usually smaller, and in an alloy it also counts how the atoms share the space.", "Our own script averages the atoms' charges, and gives any maximum of the density on a bond between two like atoms of a non-metal or metalloid to those atoms.", "Electrons between the atoms, as in an electride, count as an atom's unless the density has a maximum there.", "The values leave out spin–orbit coupling."], "values": {"mean_charges_e": {"La": 1.53, "In": -1.68, "Sb": -1.68, "Te": -1.37}, "charges_of_unlike_sites_e": {"La1": 1.53, "La2": 1.58, "La3": 1.47}, "mean_basin_volumes_Å3": {"La": 25.0, "In": 44.0, "Sb": 44.2, "Te": 43.9}}, "structure": {"cell": {"a": 20.092, "b": 4.561, "c": 9.288, "beta": 103.29}, "sites": [["La", "4i", 0.164, 0, 0.0873], ["La", "4i", 0.1686, 0, 0.5782], ["La", "4i", 0.4987, 0, 0.7528], ["In", "2a", 0, 0, 0], ["Sb", "4i", 0.3328, 0, 0.6652], ["Te", "2c", 0, 0, 0.5], ["Te", "4i", 0.3318, 0, 0.1672]], "relaxed_in": "r²SCAN+rVV10", "starting_structure": "a calculated one from the Alexandria database"}, "ground_state": {"method": "r²SCAN+rVV10", "program": "our DFT code", "energy_above_hull_meV_per_atom": 32, "magnetic_order": "none"}, "run_times": {"this_property": ["Our DFT code, r²SCAN+rVV10 single point with Bader charges (12 atoms, 240 k-points): 41 s on 16 vCPUs (AMD EPYC)."]}}